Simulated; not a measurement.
{"formula": "FeS2", "space_group": "Pa-3", "property": "sound speeds, the Debye temperature, and rough estimates of the thermal conductivity", "method": {"name": "Christoffel's equation for sound, starting from the crystal as relaxed in optB88-vdW", "program": "VASP 6.6.1", "run_in": "optB88-vdW", "by_quantity": ["Debye temperature, longitudinal speed of sound, transverse speed of sound: optB88-vdW, from the elastic constants"], "in_general": "The elastic constants, from strained cells in the ground state's own method, give the speeds and the Debye temperature. Cahill's model gives the conductivity of a glass, and Slack's formula a rough one for the crystal, with no scattering calculated and the anharmonicity guessed from Poisson's ratio. In our test on 51 measured crystals, with r²SCAN's elastic constants, Slack's was typically off by a factor of 2.6, either way. The ground state's own program gives the stresses. Our own scripts fit the elastic constants to them, and apply the published formulas."}, "values": {"longitudinal_sound_speed_of_a_polycrystal_in_km/s": 8.14, "shear_sound_speed_of_a_polycrystal_in_km/s": 5.16, "Debye_mean_of_the_sound_speeds_in_km/s": 5.64, "highest_sound_speed_in_any_direction_in_km/s": 8.83, "lowest_sound_speed_in_any_direction_in_km/s": 4.68, "acoustic_impedance_of_a_polycrystal_in_MRayl": 40.5, "Debye_temperature_from_the_elastic_constants_in_K": 708, "least_lattice_thermal_conductivity_at_300_K_by_Cahill's_model_in_W/(m_K)": 1.38, "lattice_thermal_conductivity_at_300_K_by_Slack's_formula_in_W/(m_K)": 53.2}, "structure": {"cell": {"a": 5.432}, "sites": [["Fe", "4a", 0, 0, 0], ["S", "8c", 0.3824, 0.3824, 0.3824]], "relaxed_in": "optB88-vdW", "starting_structure": "a measured one from the Crystallography Open Database"}, "notes_on_the_results": {"notes": ["Sound, from the elastic constants by VASP's optB88-vdW: in a polycrystal 8.14 km/s lengthwise and 5.16 in shear, from a bulk modulus of 153 GPa, a shear modulus of 132 GPa and a density of 4.97 g/cm³. Its acoustic impedance is 40.5 MRayl.", "The three waves' speeds in km/s are 8.83, 4.68 and 4.68 along a. Over all directions they range from 4.68 to 8.83.", "Debye temperature: 708 K, from a mean speed of 5.64 km/s, which is over the single crystal's directions and weights the slowest waves most.", "Cahill's model gives 1.38 W/(m K) at 300 K for the conductivity that its lattice would have as a glass, which is roughly the least that it could have.", "Slack's formula gives 53 W/(m K) at 300 K, for 12 atoms in the primitive cell and a Grüneisen parameter of 1.16, which is only guessed from Poisson's ratio, 0.16. No scattering of phonons was calculated."]}, "run_times": {"this_calculation": ["The learned potential PET-OMat, finite-difference Hessian to precondition DFT's relaxation, 2 runs (12 atoms): 7 s each on 4 vCPUs (AMD EPYC).", "VASP, optB88-vdW relaxation in a fixed cell for the elastic constants, 2 runs (12 atoms, 11×11×11 k-mesh, 2 steps): 21 to 22 min each on 16 vCPUs (AMD EPYC).", "Together these used 11 vCPU-hours."]}}